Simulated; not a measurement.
{"formula": "C15H11ClLiN3O4", "space_group": "P-1", "property": "refractive index and optical absorption", "method": {"name": "r²SCAN+rVV10 by independent particles, moved to HSE06's gap, without excitons, local fields, phonons or spin–orbit coupling", "program": "dft", "known_error": "In our tests on three crystals of molecules or rare-gas atoms the refractive index was 6 to 9% too high, partly because their relaxed cells are denser than the measured ones."}, "notes": ["Local fields, which are strong in a molecule or a molecular ion, would lower the index most along its bonds, and can halve the birefringence, though they hardly changed a carbonate's.", "The onsets rest on HSE06's gap, which is too narrow in such crystals, and leave out excitons, which lower a real edge and so take back much of that error, or reverse it. In our two tests, that gap lay 0.3 and 0.4 eV above the measured edge of absorption.", "Coordinates of k are in the reciprocal axes of the conventional cell.", "The remaining notes are on the crystal's structure and ground state.", "In a crystal of molecules, the gap in r²SCAN+rVV10 was typically 35 to 45% narrower than by G₀W₀ in our tests."], "caution": "The crystal's structure or ground state is in some doubt; see the notes after the results.", "structure": {"cell": {"a": 8.699, "b": 9.076, "c": 10.4, "alpha": 102.85, "beta": 106.19, "gamma": 110.06}, "sites": [["Li", "2i", 0.0397, 0.1562, 0.3808], ["C", "2i", 0.0035, 0.7333, 0.8655], ["C", "2i", 0.0832, 0.6815, 0.9715], ["C", "2i", 0.1299, 0.2017, 0.1292], ["C", "2i", 0.1402, 0.7436, 0.4013], ["C", "2i", 0.1585, 0.6666, 0.7314], ["C", "2i", 0.2029, 0.2054, 0.0259], ["C", "2i", 0.1908, 0.6659, 0.5989], ["C", "2i", 0.2047, 0.6204, 0.9539], ["C", "2i", 0.2419, 0.61, 0.8318], ["C", "2i", 0.2526, 0.685, 0.3584], ["C", "2i", 0.2988, 0.0816, 0.235], ["C", "2i", 0.3011, 0.599, 0.5611], ["C", "2i", 0.3281, 0.1426, 0.0292], ["C", "2i", 0.3327, 0.6093, 0.4392], ["C", "2i", 0.3775, 0.0796, 0.1355], ["O", "2i", 0.1388, 0.0893, 0.6941], ["O", "2i", 0.2578, 0.1773, 0.5308], ["O", "2i", 0.4008, 0.3404, 0.778], ["O", "2i", 0.4081, 0.08, 0.6941], ["N", "2i", 0.0442, 0.7279, 0.7505], ["N", "2i", 0.1087, 0.7347, 0.5183], ["N", "2i", 0.1775, 0.1402, 0.2325], ["H", "2i", 0.0531, 0.6908, 0.0663], ["H", "2i", 0.0726, 0.8016, 0.3402], ["H", "2i", 0.1637, 0.2549, 0.9433], ["H", "2i", 0.2721, 0.5817, 0.0351], ["H", "2i", 0.278, 0.6998, 0.2649], ["H", "2i", 0.3335, 0.5591, 0.8163], ["H", "2i", 0.3362, 0.036, 0.3214], ["H", "2i", 0.3609, 0.5396, 0.6258], ["H", "2i", 0.3862, 0.144, 0.9497], ["H", "2i", 0.4192, 0.5601, 0.408], ["H", "2i", 0.4754, 0.0304, 0.1435], ["Cl", "2i", 0.3026, 0.1715, 0.6747]], "relaxed_in": "r²SCAN+rVV10", "starting_structure": "a measured one from the Crystallography Open Database"}, "values": {"refractive_index_at_long_wavelengths": 1.84, "electronic_permittivity": 3.37, "refractive_index_at_589_nm": 1.91, "refractive_index_at_589_nm_by_polarisation": {"at 52° from b": 1.54, "at 43° from b": 2.02, "at 32° from a": 2.12}, "birefringence_at_long_wavelengths": 0.484, "birefringence_at_589_nm": 0.582, "abbe_number": 14, "onset_of_direct_absorption_at_1_per_μm_eV": 3.67, "onset_above_band_gap_eV": 0.06, "onset_of_direct_absorption_at_10_per_μm_eV": 3.69, "direct_absorption_at_589_nm_per_μm": 0, "efficiency_of_an_ideal_solar_cell_0.5_μm_thick_by_direct_absorption_percent": 0.6}, "ground_state": {"method": "r²SCAN+rVV10", "program": "dft", "energy_above_hull_meV_per_atom": 471, "magnetic_order": "none"}, "notes_on_the_results": {"notes": ["Every transition is moved up by 0.67 eV, which makes the least direct gap 3.67 eV, as in HSE06. The band gap in HSE06 is 3.61 eV, and without phonons nothing is absorbed between the two.", "The transition across r²SCAN+rVV10's least direct gap, at a point near k = (0.35, 0.28, −0.48), is weak: its Kane energy 2|p|²/m is 0.44 eV, as a mean over polarisations. The first transition at that point whose mean Kane energy is 1 eV or more lies 0.74 eV higher. But absorption is strong just above that gap, so the transition across the least direct gap doesn't describe the edge.", "Some polarisation reaches 1 per μm at 3.67 eV, and at 4.05 eV all of them do, a spread of 0.39 eV. The first polarisation lies at 33° from c and the last at 51° from b, 84° apart.", "Up to 11 eV, the mean ε₂, smoothed by 0.1 eV, has peaks of 3.5 at 4.2 eV, 3.1 at 4.9 eV, 2.8 at 6.0 eV and 1.6 at 9.5 eV.", "The remaining notes are on the crystal's structure and ground state.", "The crystal's relaxation moved far from the starting structure.", "Its volume ends 6% smaller and its cell's b ends 6% shorter than in the measured structure from which it began. The calculation leaves out thermal and zero-point expansion."]}, "run_times": {"this_property": ["HSE06 single point with band energies (70 atoms, 18 k-points, bands at 9 k-points): 56 s on 32 vCPUs (Intel Xeon).", "r²SCAN+rVV10 single point with independent-particle optics (70 atoms, 36 k-points, 288 bands, k·p interpolation between the k-points): 1.8 min on 16 vCPUs (Intel Xeon).", "r²SCAN+rVV10 single point with independent-particle optics (70 atoms, 36 k-points, 1 k-point for the optics, 98 empty bands): 62 s on 16 vCPUs (Intel Xeon).", "Together these used 75 vCPU-minutes."]}}